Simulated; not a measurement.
{"series": "on hydroxylated monoclinic HfO₂(-111), with 2.3 terminal OH and 2.3 bridging OH per nm²: RuL₂ binds at O–H and loses L as HL", "what_changes": "the ligand L", "about": "These values are gathered from the members' own records, and the series may have further members that aren't given here. A pair of members is compared in the methods that have both. The methods disagree on it if two put it in opposite orders, each by more than any stated margin, and it's otherwise too close to tell if one is within that margin. Signs are counted likewise. A percentage is null where the mean size is within the margin. Agreement between methods doesn't show that they're right.", "quantities": [{"quantity": "the barrier from the lowest earlier minimum on the surface to the saddle, in eV", "methods_and_checks": ["Plane-wave PAW DFT on slabs in the DFT code, with no zero-point terms. A learned potential proposed the structures, r²SCAN+rVV10 converged them, and any other method is a single point on those. This sort of step missed our check against measurements. Against 4 measured apparent activation energies, of silanes with silica's OH and of water with Al–CH₃, with zero-point terms added, r²SCAN+rVV10 was off by 0.27 eV on average (31% of their mean size), and too low in 2. On the same structures the error was 0.26 eV (30%) in HSE06-D3(BJ), 0.28 eV (33%) in rev-vdW-DF2, 0.48 eV (56%) in RPBE. Of 5 differences over 0.3 eV between those cases, r²SCAN+rVV10 had the right sign in 3, and was off by 0.45 eV (55%) on average. One reference was measured in supercritical CO₂, and one is our slope through two measured rates. No barrier of a metal precursor, or on a nitride, was checked. As a rough test of energies, one molecule's ligand exchanges in r²SCAN+rVV10 released this share of a whole cycle's measured heat, which includes the film's condensation: 72% for Al₂O₃. RPBE has no dispersion term, so can put a state that dispersion binds, as it does a large adsorbed molecule, far too high. The methods' agreement is therefore also counted without it."], "members": [{"member": "Cp", "note": "Its own record lists a doubt. Its largest rise ends at a product far above its lowest.", "r²SCAN+rVV10": 1.91, "HSE06-D3(BJ)": 2.11, "rev-vdW-DF2": 1.8, "RPBE": 2.06, "ωB97M-V": 2.21}, {"member": "EtCp", "note": "Its own record lists a doubt. Its largest rise ends at a product far above its lowest.", "r²SCAN+rVV10": 1.98, "HSE06-D3(BJ)": 2.17, "rev-vdW-DF2": 1.83, "RPBE": 1.87, "ωB97M-V": 2.25}], "agreement": {"margin": 0.03, "all methods but RPBE": {"on_each_member's_sign": {"agree": 2, "disagree": 0}, "on_each_pair's_order": {"agree": 0, "disagree": 0, "too_close_to_tell": 1}}, "all methods": {"on_each_member's_sign": {"agree": 2, "disagree": 0}, "on_each_pair's_order": {"agree": 0, "disagree": 1}}, "HSE06-D3(BJ) against r²SCAN+rVV10": {"on_each_member's_sign": {"agree": 2, "disagree": 0}, "on_each_pair's_order": {"agree": 1, "disagree": 0}, "mean_difference": 0.195, "mean_absolute_difference_as_percent_of_the_mean_size": 10.0, "mean_absolute_difference_in_changes_between_members_as_percent_of_their_mean_size": 14.3}, "rev-vdW-DF2 against r²SCAN+rVV10": {"on_each_member's_sign": {"agree": 2, "disagree": 0}, "on_each_pair's_order": {"agree": 0, "disagree": 0, "too_close_to_tell": 1}, "mean_difference": -0.13, "mean_absolute_difference_as_percent_of_the_mean_size": 6.7, "mean_absolute_difference_in_changes_between_members_as_percent_of_their_mean_size": 57.1}, "ωB97M-V against r²SCAN+rVV10": {"on_each_member's_sign": {"agree": 2, "disagree": 0}, "on_each_pair's_order": {"agree": 1, "disagree": 0}, "mean_difference": 0.285, "mean_absolute_difference_as_percent_of_the_mean_size": 14.7, "mean_absolute_difference_in_changes_between_members_as_percent_of_their_mean_size": 42.9}, "RPBE against r²SCAN+rVV10": {"on_each_member's_sign": {"agree": 2, "disagree": 0}, "on_each_pair's_order": {"agree": 0, "disagree": 1}, "mean_difference": 0.02, "mean_absolute_difference_as_percent_of_the_mean_size": 6.7, "mean_absolute_difference_in_changes_between_members_as_percent_of_their_mean_size": 371.4}}}, {"quantity": "the largest rise on the whole way from the reactants to the products, any desorption included, in eV", "methods_and_checks": ["Plane-wave PAW DFT on slabs in the DFT code, with no zero-point terms. A learned potential proposed the structures, r²SCAN+rVV10 converged them, and any other method is a single point on those. This sort of step missed our check against measurements. Against 4 measured apparent activation energies, of silanes with silica's OH and of water with Al–CH₃, with zero-point terms added, r²SCAN+rVV10 was off by 0.27 eV on average (31% of their mean size), and too low in 2. On the same structures the error was 0.26 eV (30%) in HSE06-D3(BJ), 0.28 eV (33%) in rev-vdW-DF2, 0.48 eV (56%) in RPBE. Of 5 differences over 0.3 eV between those cases, r²SCAN+rVV10 had the right sign in 3, and was off by 0.45 eV (55%) on average. One reference was measured in supercritical CO₂, and one is our slope through two measured rates. No barrier of a metal precursor, or on a nitride, was checked. As a rough test of energies, one molecule's ligand exchanges in r²SCAN+rVV10 released this share of a whole cycle's measured heat, which includes the film's condensation: 72% for Al₂O₃. RPBE has no dispersion term, so can put a state that dispersion binds, as it does a large adsorbed molecule, far too high. The methods' agreement is therefore also counted without it."], "members": [{"member": "Cp", "note": "Its own record lists a doubt. Its largest rise ends at a product far above its lowest.", "r²SCAN+rVV10": 2.96, "HSE06-D3(BJ)": 3.1, "rev-vdW-DF2": 2.75, "RPBE": 2.36, "ωB97M-V": 3.1}, {"member": "EtCp", "note": "Its own record lists a doubt. Its largest rise ends at a product far above its lowest.", "r²SCAN+rVV10": 2.99, "HSE06-D3(BJ)": 3.18, "rev-vdW-DF2": 2.72, "RPBE": 2.64, "ωB97M-V": 3.21}], "agreement": {"margin": 0.03, "all methods but RPBE": {"on_each_member's_sign": {"agree": 2, "disagree": 0}, "on_each_pair's_order": {"agree": 0, "disagree": 0, "too_close_to_tell": 1}}, "all methods": {"on_each_member's_sign": {"agree": 2, "disagree": 0}, "on_each_pair's_order": {"agree": 0, "disagree": 0, "too_close_to_tell": 1}}, "HSE06-D3(BJ) against r²SCAN+rVV10": {"on_each_member's_sign": {"agree": 2, "disagree": 0}, "on_each_pair's_order": {"agree": 0, "disagree": 0, "too_close_to_tell": 1}, "mean_difference": 0.165, "mean_absolute_difference_as_percent_of_the_mean_size": 5.5, "mean_absolute_difference_in_changes_between_members_as_percent_of_their_mean_size": 166.7}, "rev-vdW-DF2 against r²SCAN+rVV10": {"on_each_member's_sign": {"agree": 2, "disagree": 0}, "on_each_pair's_order": {"agree": 0, "disagree": 0, "too_close_to_tell": 1}, "mean_difference": -0.24, "mean_absolute_difference_as_percent_of_the_mean_size": 8.1, "mean_absolute_difference_in_changes_between_members_as_percent_of_their_mean_size": 200.0}, "ωB97M-V against r²SCAN+rVV10": {"on_each_member's_sign": {"agree": 2, "disagree": 0}, "on_each_pair's_order": {"agree": 0, "disagree": 0, "too_close_to_tell": 1}, "mean_difference": 0.18, "mean_absolute_difference_as_percent_of_the_mean_size": 6.1, "mean_absolute_difference_in_changes_between_members_as_percent_of_their_mean_size": 266.7}, "RPBE against r²SCAN+rVV10": {"on_each_member's_sign": {"agree": 2, "disagree": 0}, "on_each_pair's_order": {"agree": 0, "disagree": 0, "too_close_to_tell": 1}, "mean_difference": -0.475, "mean_absolute_difference_as_percent_of_the_mean_size": 16.0, "mean_absolute_difference_in_changes_between_members_as_percent_of_their_mean_size": 833.3}}}, {"quantity": "the saddle's energy from the gas, in eV", "methods_and_checks": ["Plane-wave PAW DFT on slabs in the DFT code, with no zero-point terms. A learned potential proposed the structures, r²SCAN+rVV10 converged them, and any other method is a single point on those. This sort of step missed our check against measurements. Against 4 measured apparent activation energies, of silanes with silica's OH and of water with Al–CH₃, with zero-point terms added, r²SCAN+rVV10 was off by 0.27 eV on average (31% of their mean size), and too low in 2. On the same structures the error was 0.26 eV (30%) in HSE06-D3(BJ), 0.28 eV (33%) in rev-vdW-DF2, 0.48 eV (56%) in RPBE. Of 5 differences over 0.3 eV between those cases, r²SCAN+rVV10 had the right sign in 3, and was off by 0.45 eV (55%) on average. One reference was measured in supercritical CO₂, and one is our slope through two measured rates. No barrier of a metal precursor, or on a nitride, was checked. As a rough test of energies, one molecule's ligand exchanges in r²SCAN+rVV10 released this share of a whole cycle's measured heat, which includes the film's condensation: 72% for Al₂O₃. RPBE has no dispersion term, so can put a state that dispersion binds, as it does a large adsorbed molecule, far too high. The methods' agreement is therefore also counted without it."], "members": [{"member": "Cp", "note": "Its own record lists a doubt. Its largest rise ends at a product far above its lowest.", "r²SCAN+rVV10": 1.11, "HSE06-D3(BJ)": 1.15, "rev-vdW-DF2": 1.16, "RPBE": 2.34, "ωB97M-V": 1.36}, {"member": "EtCp", "note": "Its own record lists a doubt. Its largest rise ends at a product far above its lowest.", "r²SCAN+rVV10": 0.9, "HSE06-D3(BJ)": 0.86, "rev-vdW-DF2": 0.98, "RPBE": 2.37, "ωB97M-V": 1.12}], "agreement": {"margin": 0.03, "all methods but RPBE": {"on_each_member's_sign": {"agree": 2, "disagree": 0}, "on_each_pair's_order": {"agree": 1, "disagree": 0}}, "all methods": {"on_each_member's_sign": {"agree": 2, "disagree": 0}, "on_each_pair's_order": {"agree": 0, "disagree": 0, "too_close_to_tell": 1}}, "HSE06-D3(BJ) against r²SCAN+rVV10": {"on_each_member's_sign": {"agree": 2, "disagree": 0}, "on_each_pair's_order": {"agree": 1, "disagree": 0}, "mean_difference": 0.0, "mean_absolute_difference_as_percent_of_the_mean_size": 4.0, "mean_absolute_difference_in_changes_between_members_as_percent_of_their_mean_size": 38.1}, "rev-vdW-DF2 against r²SCAN+rVV10": {"on_each_member's_sign": {"agree": 2, "disagree": 0}, "on_each_pair's_order": {"agree": 1, "disagree": 0}, "mean_difference": 0.065, "mean_absolute_difference_as_percent_of_the_mean_size": 6.5, "mean_absolute_difference_in_changes_between_members_as_percent_of_their_mean_size": 14.3}, "ωB97M-V against r²SCAN+rVV10": {"on_each_member's_sign": {"agree": 2, "disagree": 0}, "on_each_pair's_order": {"agree": 1, "disagree": 0}, "mean_difference": 0.235, "mean_absolute_difference_as_percent_of_the_mean_size": 23.4, "mean_absolute_difference_in_changes_between_members_as_percent_of_their_mean_size": 14.3}, "RPBE against r²SCAN+rVV10": {"on_each_member's_sign": {"agree": 2, "disagree": 0}, "on_each_pair's_order": {"agree": 0, "disagree": 0, "too_close_to_tell": 1}, "mean_difference": 1.35, "mean_absolute_difference_as_percent_of_the_mean_size": 134.3, "mean_absolute_difference_in_changes_between_members_as_percent_of_their_mean_size": 114.3}}}, {"quantity": "the adsorption energy, in eV", "methods_and_checks": ["Plane-wave PAW DFT on slabs in the DFT code, with no zero-point terms. A learned potential proposed the structures, r²SCAN+rVV10 converged them, and any other method is a single point on those. This sort of step missed our check against measurements. Against 4 measured apparent activation energies, of silanes with silica's OH and of water with Al–CH₃, with zero-point terms added, r²SCAN+rVV10 was off by 0.27 eV on average (31% of their mean size), and too low in 2. On the same structures the error was 0.26 eV (30%) in HSE06-D3(BJ), 0.28 eV (33%) in rev-vdW-DF2, 0.48 eV (56%) in RPBE. Of 5 differences over 0.3 eV between those cases, r²SCAN+rVV10 had the right sign in 3, and was off by 0.45 eV (55%) on average. One reference was measured in supercritical CO₂, and one is our slope through two measured rates. No barrier of a metal precursor, or on a nitride, was checked. As a rough test of energies, one molecule's ligand exchanges in r²SCAN+rVV10 released this share of a whole cycle's measured heat, which includes the film's condensation: 72% for Al₂O₃. RPBE has no dispersion term, so can put a state that dispersion binds, as it does a large adsorbed molecule, far too high. The methods' agreement is therefore also counted without it."], "members": [{"member": "Cp", "note": "Its own record lists a doubt. Its largest rise ends at a product far above its lowest.", "r²SCAN+rVV10": -0.8, "HSE06-D3(BJ)": -0.96, "rev-vdW-DF2": -0.64, "RPBE": 0.28, "ωB97M-V": -0.84}, {"member": "EtCp", "note": "Its own record lists a doubt. In its adsorbed state a bond of the surface's own has already changed. Its largest rise ends at a product far above its lowest.", "r²SCAN+rVV10": -1.08, "HSE06-D3(BJ)": -1.31, "rev-vdW-DF2": -0.85, "RPBE": 0.5, "ωB97M-V": -1.13}], "agreement": {"margin": 0.03, "all methods but RPBE": {"on_each_member's_sign": {"agree": 2, "disagree": 0}, "on_each_pair's_order": {"agree": 1, "disagree": 0}}, "all methods": {"on_each_member's_sign": {"agree": 0, "disagree": 2}, "on_each_pair's_order": {"agree": 0, "disagree": 1}}, "HSE06-D3(BJ) against r²SCAN+rVV10": {"on_each_member's_sign": {"agree": 2, "disagree": 0}, "on_each_pair's_order": {"agree": 1, "disagree": 0}, "mean_difference": -0.195, "mean_absolute_difference_as_percent_of_the_mean_size": 20.7, "mean_absolute_difference_in_changes_between_members_as_percent_of_their_mean_size": 25.0}, "rev-vdW-DF2 against r²SCAN+rVV10": {"on_each_member's_sign": {"agree": 2, "disagree": 0}, "on_each_pair's_order": {"agree": 1, "disagree": 0}, "mean_difference": 0.195, "mean_absolute_difference_as_percent_of_the_mean_size": 20.7, "mean_absolute_difference_in_changes_between_members_as_percent_of_their_mean_size": 25.0}, "ωB97M-V against r²SCAN+rVV10": {"on_each_member's_sign": {"agree": 2, "disagree": 0}, "on_each_pair's_order": {"agree": 1, "disagree": 0}, "mean_difference": -0.045, "mean_absolute_difference_as_percent_of_the_mean_size": 4.8, "mean_absolute_difference_in_changes_between_members_as_percent_of_their_mean_size": 3.6}, "RPBE against r²SCAN+rVV10": {"on_each_member's_sign": {"agree": 0, "disagree": 2}, "on_each_pair's_order": {"agree": 0, "disagree": 1}, "mean_difference": 1.33, "mean_absolute_difference_as_percent_of_the_mean_size": 141.5, "mean_absolute_difference_in_changes_between_members_as_percent_of_their_mean_size": 178.6}}}, {"quantity": "the reaction energy, in eV", "methods_and_checks": ["Plane-wave PAW DFT on slabs in the DFT code, with no zero-point terms. A learned potential proposed the structures, r²SCAN+rVV10 converged them, and any other method is a single point on those. This sort of step missed our check against measurements. Against 4 measured apparent activation energies, of silanes with silica's OH and of water with Al–CH₃, with zero-point terms added, r²SCAN+rVV10 was off by 0.27 eV on average (31% of their mean size), and too low in 2. On the same structures the error was 0.26 eV (30%) in HSE06-D3(BJ), 0.28 eV (33%) in rev-vdW-DF2, 0.48 eV (56%) in RPBE. Of 5 differences over 0.3 eV between those cases, r²SCAN+rVV10 had the right sign in 3, and was off by 0.45 eV (55%) on average. One reference was measured in supercritical CO₂, and one is our slope through two measured rates. No barrier of a metal precursor, or on a nitride, was checked. As a rough test of energies, one molecule's ligand exchanges in r²SCAN+rVV10 released this share of a whole cycle's measured heat, which includes the film's condensation: 72% for Al₂O₃. RPBE has no dispersion term, so can put a state that dispersion binds, as it does a large adsorbed molecule, far too high. The methods' agreement is therefore also counted without it."], "members": [{"member": "Cp", "note": "Its own record lists a doubt. Its largest rise ends at a product far above its lowest.", "r²SCAN+rVV10": 0.76, "HSE06-D3(BJ)": 0.75, "rev-vdW-DF2": 0.91, "RPBE": 1.7, "ωB97M-V": 0.84}, {"member": "EtCp", "note": "Its own record lists a doubt. Its largest rise ends at a product far above its lowest.", "r²SCAN+rVV10": 0.59, "HSE06-D3(BJ)": 0.54, "rev-vdW-DF2": 0.77, "RPBE": 1.57, "ωB97M-V": 0.68}], "agreement": {"margin": 0.03, "all methods but RPBE": {"on_each_member's_sign": {"agree": 2, "disagree": 0}, "on_each_pair's_order": {"agree": 1, "disagree": 0}}, "all methods": {"on_each_member's_sign": {"agree": 2, "disagree": 0}, "on_each_pair's_order": {"agree": 1, "disagree": 0}}, "HSE06-D3(BJ) against r²SCAN+rVV10": {"on_each_member's_sign": {"agree": 2, "disagree": 0}, "on_each_pair's_order": {"agree": 1, "disagree": 0}, "mean_difference": -0.03, "mean_absolute_difference_as_percent_of_the_mean_size": 4.4, "mean_absolute_difference_in_changes_between_members_as_percent_of_their_mean_size": 23.5}, "rev-vdW-DF2 against r²SCAN+rVV10": {"on_each_member's_sign": {"agree": 2, "disagree": 0}, "on_each_pair's_order": {"agree": 1, "disagree": 0}, "mean_difference": 0.165, "mean_absolute_difference_as_percent_of_the_mean_size": 24.4, "mean_absolute_difference_in_changes_between_members_as_percent_of_their_mean_size": 17.6}, "ωB97M-V against r²SCAN+rVV10": {"on_each_member's_sign": {"agree": 2, "disagree": 0}, "on_each_pair's_order": {"agree": 1, "disagree": 0}, "mean_difference": 0.085, "mean_absolute_difference_as_percent_of_the_mean_size": 12.6, "mean_absolute_difference_in_changes_between_members_as_percent_of_their_mean_size": 5.9}, "RPBE against r²SCAN+rVV10": {"on_each_member's_sign": {"agree": 2, "disagree": 0}, "on_each_pair's_order": {"agree": 1, "disagree": 0}, "mean_difference": 0.96, "mean_absolute_difference_as_percent_of_the_mean_size": 142.2, "mean_absolute_difference_in_changes_between_members_as_percent_of_their_mean_size": 23.5}}}]}